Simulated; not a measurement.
{"formula": "InGaCl4", "space_group": "Pnma", "property": "relaxed structure and formation energy", "method": {"name": "r²SCAN+rVV10", "program": "dft", "known_error": "On compounds with a large volume per atom in our tests, it missed measured formation enthalpies by 0.06 eV per atom and volumes by 1.7% on average. Its competing phases and elements may have used any of our builds. Put on one zero, their energies agreed within 0.13 meV per atom in nine of ten, but about one magnetic run in fifty ended in another state."}, "notes": ["The hull is built from a list of measured and predicted phases of these elements, in the same method. Most of those were relaxed by a learned potential and then loosely by DFT, which in a few left the potential's cell as it was.", "A label such as Cl1 counts that element's sites, in the structure's order.", "The formation energy is relative to fcc In, α-Ga and Cl₂ molecules.", "The gap of a halide in r²SCAN+rVV10 is typically 25 to 35% too narrow, by our tests."], "caution": "Some of these results are doubtful; see the notes after them.", "values": {"formation_energy_eV_per_atom": -1.312, "energy_above_hull_meV_per_atom": 0, "cohesive_energy_eV_per_atom": 3.13, "band_gap_eV": 3.78, "gap_is_direct": false, "least_direct_gap_eV": 3.81, "density_g_per_cm3": 3.18, "volume_Å3_per_atom": 28.42, "magnetic_order": "none", "dimensions_of_bonding": 3, "is_polar": false, "nearest_neighbours_Å": {"Ga–Cl": 2.17, "In–Cl": 3.12}, "neighbours": {"In": "6 Cl at 3.12 to 3.35 Å [2 more Cl at 3.84 Å]", "Ga": "4 Cl (1 at 2.17 and 3 at 2.18 Å) [GaCl₄ tetrahedron, angles 107 to 113°]", "Cl1": "1 Ga at 2.18 Å and 1 In at 3.18 Å (Ga–Cl–In 113°)", "Cl2": "1 Ga at 2.17 Å and 1 In at 3.29 Å (Ga–Cl–In 164°)", "Cl3": "1 Ga at 2.18 Å and 2 In at 3.12 and 3.35 Å"}, "lowest_mixture_of_other_formulas": [{"formula": "InGa2Cl7", "space_group": "Pna2_1", "share_of_atoms": 0.417, "formation_energy_eV_per_atom": -1.346, "structure_is_from": "the Materials Project"}, {"formula": "InGaCl3", "space_group": "P2_1/c", "share_of_atoms": 0.417, "formation_energy_eV_per_atom": -1.181, "structure_is_from": "OQMD"}, {"formula": "InCl3", "space_group": "C2/m", "share_of_atoms": 0.167, "formation_energy_eV_per_atom": -1.461, "structure_is_by_analogy": true}], "energy_above_that_mixture_meV_per_atom": -16}, "structure": {"cell": {"a": 10.502, "b": 6.974, "c": 9.312}, "sites": [["In", "4c", 0.2034, 0.25, 0.2271], ["Ga", "4c", 0.066, 0.25, 0.6861], ["Cl", "4c", 0.2443, 0.25, 0.5659], ["Cl", "4c", 0.3984, 0.25, 0.9509], ["Cl", "8d", 0.0653, 0.5015, 0.826]], "relaxed_in": "r²SCAN+rVV10", "before_relaxation": {"source": "a calculated one from the Materials Cloud three-dimensional crystals database, as copied in the data set Massive Atomic Diversity", "space_group": "Pnma", "cell": {"a": 10.451, "b": 7.028, "c": 9.452}, "sites": [["In", "4c", 0.2115, 0.25, 0.2283], ["Ga", "4c", 0.0598, 0.25, 0.6825], ["Cl", "4c", 0.2369, 0.25, 0.5595], ["Cl", "4c", 0.3877, 0.25, 0.9471], ["Cl", "8d", 0.0595, 0.5015, 0.8202]]}}, "notes_on_the_results": {"notes": ["DFT reaches this structure both by itself and after a learned potential has taken the relaxation's first steps. Its relaxation looked for no distortion of lower symmetry, except any that an order of spins or orbitals brings. A separate calculation of its harmonic phonons, in the same method, gave an imaginary mode. That may mean that the crystal would distort at 0 K. These values are for the structure as given.", "Through its 6 Cl, In shares edges with 2 In, and corners with 6 Ga. Through its 4 Cl, Ga shares corners with 6 In.", "Another structure of this formula, one built by analogy with a form of InGaBr₄, in space group P2/c, lies 2 meV per atom below the crystal, which counts as a tie, and has nearly the same volume.", "No moments survive from a start with parallel spins.", "The band gap is indirect, from a point near k = (0, 0.32, 0) to Γ. At their nearest, the two edges' k-points lie 0.29 Å⁻¹ apart. The least direct gap lies at Γ. Here k is in the reciprocal axes of the conventional cell."]}, "run_times": {"relaxation_and_ground_state": ["The learned potential PET-MAD, first guess at the structure, which DFT may not use (24 atoms): 18 s on 4 vCPUs (AMD EPYC).", "r²SCAN+rVV10 single point, 2 runs (24 atoms, 16 k-points, spin-polarised): 15 to 16 s each on 16 vCPUs (AMD EPYC).", "r²SCAN+rVV10 relaxation, 3 runs (24 atoms): from 12 s (12 k-points, 4 steps) to 23 s (16 k-points, 8 steps) on 16 vCPUs (AMD EPYC), summing to 49 s.", "r²SCAN+rVV10 single point with band energies, 2 runs (24 atoms, 16 k-points): 10 s (bands at 12 k-points) and 20 s (bands at 41 k-points) on 16 vCPUs (AMD EPYC).", "Together these used 31 vCPU-minutes."]}}